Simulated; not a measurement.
{"formula": "ZrMn2Ni9", "space_group": "P4/mmm", "property": "plasma frequency and Fermi velocity", "method": {"name": "r²SCAN", "program": "The DFT code and BoltzTraP2 26.3.1", "known_error": "In our tests on 28 metals, its plasma frequencies missed the measured ones by 13% in the median and were mostly too high, most of all in the magnets Fe and FeSn, at 1.7 and 2.6 times the measured."}, "notes": ["BoltzTraP2 interpolated the bands from 2288 irreducible k-points. The sums over the Fermi surface are at 300 K, without spin–orbit coupling. The plasma frequency is Drude's, unscreened. All electrons are taken to have one mean free path λ, which isn't calculated. Correlations that make electrons heavier are left out.", "These are the figures of the magnetic order that is given, and can change much with that order.", "The remaining notes are on the crystal's structure and ground state.", "r²SCAN can give a metal moments that are too large, or that the real one lacks, and can choose the wrong order."], "values": {"plasma_frequency_eV": 3.67, "rms_fermi_velocity_1e5_m_per_s": 3.39, "resistivity_times_mean_free_path_1e-16_ohm_m2": 14.8, "lowest_plasma_frequency_eV": 2.94, "highest_plasma_frequency_eV": 3.98, "resistivity_times_mean_free_path_along_best_axis_1e-16_ohm_m2": 12.7, "resistivity_times_mean_free_path_along_worst_axis_1e-16_ohm_m2": 22.0, "spin_polarisation_of_current_percent": 28}, "structure": {"cell": {"a": 3.622, "c": 10.771}, "sites": [["Zr", "1a", 0, 0, 0], ["Mn", "2g", 0, 0, 0.3406], ["Ni", "1c", 0.5, 0.5, 0], ["Ni", "2e", 0, 0.5, 0.5], ["Ni", "2h", 0.5, 0.5, 0.3375], ["Ni", "4i", 0, 0.5, 0.1776]], "relaxed_in": "r²SCAN", "starting_structure": "a calculated one from the Alexandria database"}, "ground_state": {"method": "r²SCAN", "program": "dft", "energy_above_hull_meV_per_atom": 37, "magnetic_order": "ferromagnetic"}, "notes_on_the_results": {"notes": ["The plasma frequency is 3.98 eV in the ab plane and 2.94 along c, with a root mean square of 3.67.", "The resistivity times λ is 12.7 × 10⁻¹⁶ Ω m² in the ab plane and 22.0 along c, with a harmonic mean of 14.8.", "The mean plasma frequency is 2.93 eV for the majority spin and 2.20 eV for the minority spin, which add in squares. In these sums the two spins have 0.24 and 0.29 states per eV and atom, with root-mean-square velocities of 4.04 and 2.74 × 10⁵ m/s. With one relaxation time, the current's spin polarisation is 28%, in favour of the majority spin."]}, "run_times": {"this_property": ["r²SCAN single point with band energies, 18 runs (12 atoms, 784 k-points, spin-polarised): from 15 s (bands at 60 k-points) to 92 s (bands at 320 k-points) on 16 vCPUs, summing to 12 min.", "BoltzTraP2, band interpolation and Boltzmann transport, 5 runs (12 atoms): from 9 s (21 bands, 60 irreducible k-points) to 47 s (22 bands, 2,288 irreducible k-points) on 4 vCPUs (AMD EPYC), summing to 89 s.", "Together these used 3.3 vCPU-hours."]}}